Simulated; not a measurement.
{"property": "how strain changes a hop's barrier", "host": "fcc Au", "formula": "Au", "defect": "Sn on a site of Au paired with a vacancy of Au", "symbol": "Sn_Au–v_Au", "method": "Plane-wave PAW DFT, in a supercell of 108 sites with 4×4×4 k-points, Methfessel–Paxton smearing of 0.2 eV and the defect's own symmetry, at 0 K and without vibrations, dispersion or spin–orbit coupling. The starts are the lowest form and the highest saddle of the lowest path for long-range travel that a search with elastic bands had found in r²SCAN, without strain and with an older build. That path keeps the vacancy within 4.2 Å of the guest. PBEsol relaxed the atoms to 0.005 eV/Å without strain, and to 0.01 at each strain of the series. The saddle, to twice those forces, came from a minimum-mode search on 2×2×2 k-points that tested its curvature and order once but not its ends, and was mostly followed by relaxations across that mode and our own Newton steps along it. r²SCAN and RPBE each moved the atoms again, without strain. Each method has its own lattice and elastic constants, and its cutoff's middle is 390 eV in PBEsol, 450 eV in r²SCAN and 390 eV in RPBE. Each relaxed cell was searched for lower electronic states of that symmetry. A strained one starts from the unstrained structure and magnetic order, so another form may come lower under strain. Dipoles come from the stress less the perfect supercell's, averaged over the defect's own symmetry.", "known_error": "This kind missed its check against measurements. The main methods missed five measured migration volumes, all small and four of them in metals, by 93% of their mean size on average, and one in its sign. PBEsol came within 15% on average of ten activation volumes of diffusion in Cu, Ag, Au and Al, but those are mostly the vacancy's formation. Five interstitials' anisotropies at rest in bcc metals came within 4% on average, though four were measured only as one range. No compound or saddle's anisotropy was checked. The k-mesh suits the barrier and the migration volume, in which its error mostly cancels, but is coarse for each state's own relaxation volume and dipole. ", "definitions": "Strain and stress are positive in tension. The conventional cell's a lies along x and its b in the plane of x and y, and tensors are listed as xx, yy, zz, yz, xz and xy. The elastic dipole is minus the formation energy's slope in the strain, with the atoms' chemical potentials fixed. The relaxation volume is that energy's slope in the pressure, where 1 Å³ is 6.24 meV/GPa. It's the crystal's change of volume at a fixed number of sites. An atom's listed neighbours are only its nearest, and may leave out bonds that are over about a tenth longer. So these volumes and the series leave out the new site that a vacancy's atom may take elsewhere, which its formation volume and enthalpy would include. The barrier is the saddle's energy over the lowest form's, which needn't lie beside it, and leaves out the defect's formation. The migration dipole is the saddle's less the mean over the lowest form's orientations, and a positive migration volume means that pressure raises the barrier. Under biaxial strain the crystal is a film on the named plane with a free face, and under uniaxial stress a bar along the named direction with free sides, both by linear elasticity. Slopes are for the printed orientation under each equivalent plane or direction. The series takes at each sign the one that lowers the energy most, as if the defect could turn, and does so for the form and the saddle separately, so it gives the easiest copy of this hop, which needn't be enough for long-range travel. The barrier's slopes hold only while a strain splits the lowest form's orientations by less than kT.", "notes": ["Another saddle on the path lay within 0.15 eV of this one, and could become the highest under strain.", "Another form lay within 0.15 eV of the lowest, and could fall below it under strain."], "host_crystal": {"space_group": "Fm-3m", "a_b_c_Å": {"PBEsol": [4.083, 4.083, 4.083], "r²SCAN": [4.124, 4.124, 4.124], "RPBE": [4.198, 4.198, 4.198]}, "volume_per_atom_Å3": {"PBEsol": 17.01, "r²SCAN": 17.54, "RPBE": 18.5}, "bulk_modulus_GPa": {"PBEsol": 175, "r²SCAN": 154, "RPBE": 121}, "elastic_constants_in_PBEsol_GPa": {"C11": 193, "C12": 166, "C44": 34}}, "lowest_form": {"structure_in_PBEsol": {"point_group_within_0.04_Å": "mm2", "in_words": "One Sn has 11 Au at 2.82 to 3.00 Å, and lies 0.16 Å from a site of Au, which in the perfect crystal has 12 neighbours at a mean 2.89 Å. A site of Au, which in the perfect crystal has 12 neighbours at a mean 2.89 Å, is empty, with 1 Sn at 2.73 Å and 11 Au at 2.82 to 2.86 Å from its middle.", "nearest_atoms_Å": ["Sn -0.96 -0.96 0.00", "Au 0.99 -1.04 2.04", "Au -1.04 0.99 2.04", "Au 0.99 -1.04 -2.04", "Au 2.96 2.96 0.00", "Au -1.04 0.99 -2.04", "Au 0.96 2.97 2.01", "Au 2.97 0.96 2.01", "Au 0.96 2.97 -2.01", "Au 2.97 0.96 -2.01", "Au -1.04 2.97 0.00", "Au 2.97 -1.04 0.00", "Au -3.13 0.99 0.00", "Au 0.99 -3.13 0.00", "Au -3.12 -1.06 2.06", "Au -1.06 -3.12 2.06", "Au -3.12 -1.06 -2.06", "Au -1.06 -3.12 -2.06", "Au -3.08 -3.08 0.00"]}, "Bader_charges_and_volumes_in_PBEsol": "Sn +0.93 e and 16.7 Å³", "elastic_dipole_eV": {"PBEsol": [-3.2, -3.2, -2.9, 0.0, 0.0, -0.4], "r²SCAN": [-3.0, -3.0, -2.8, 0.0, 0.0, -0.3], "RPBE": [-1.3, -1.3, -1.1, 0.0, 0.0, -0.4]}, "relaxation_volume_Å3": {"PBEsol": -2.8, "r²SCAN": -3.1, "RPBE": -1.6}}, "saddle": {"structure_in_PBEsol": {"point_group_within_0.04_Å": "m", "in_words": "One Sn has 1 Au at 2.63 Å and 9 Au at 2.83 to 2.94 Å, and lies on a site of Au, which in the perfect crystal has 12 neighbours at a mean 2.89 Å. One Au lies between the sites, with 1 Sn at 2.63 Å and 3 Au at 2.66 to 2.67 Å. A site of Au, which in the perfect crystal has 12 neighbours at a mean 2.89 Å, is empty, with 7 Au at 2.75 to 2.87 Å, 1 Sn at 3.00 Å and 3 Au at 3.02 to 3.06 Å from its middle. A second has the same distances.", "nearest_atoms_Å": ["Sn -0.79 -1.63 0.79", "Au 0.27 0.54 -0.27", "Au 1.31 2.75 -1.31", "Au -0.80 2.74 0.80", "Au 1.35 -1.66 -1.35", "Au 1.20 0.55 -3.20", "Au 3.20 0.55 -1.20", "Au -2.73 0.57 0.70", "Au -0.70 0.57 2.73", "Au 3.25 0.55 2.75", "Au -2.75 0.55 -3.25", "Au -2.85 -3.56 0.77", "Au -0.77 -3.56 2.85", "Au 3.26 2.57 0.76", "Au -0.76 2.57 -3.26", "Au 1.27 2.58 2.77", "Au 3.28 -1.48 0.77", "Au -0.77 -1.48 -3.28", "Au -2.77 2.58 -1.27", "Au 1.28 -1.48 2.79"]}, "Bader_charges_and_volumes_in_PBEsol": "Sn +0.95 e and 15.4 Å³; Au -0.12 e and 20.9 Å³"}, "hop": {"largest_moves_between_its_ends": "Au by (2.0, 0.0, 2.0) Å", "barrier_eV": {"PBEsol": 0.7, "r²SCAN": 0.52, "RPBE": 0.49}, "migration_dipole_eV": {"PBEsol": [1.3, 6.4, 1.3, 0.3, -0.5, -0.3], "r²SCAN": [1.5, 5.4, 1.5, 0.2, -0.5, -0.2], "RPBE": [1.4, 4.7, 1.4, 0.2, -0.4, -0.2]}, "migration_volume_Å3": {"PBEsol": 2.8, "r²SCAN": 2.9, "RPBE": 3.3}, "slopes_of_the_barrier": {"meV_per_%_of_biaxial_strain": {"(1 1 1), (1 -1 1)": {"PBEsol": -27, "r²SCAN": -23, "RPBE": -21}, "(1 -1 -1)": {"PBEsol": -1, "r²SCAN": 0, "RPBE": -1}, "(1 1 -1)": {"PBEsol": -21, "r²SCAN": -14, "RPBE": -16}}, "meV_per_%_of_strain_under_uniaxial_stress": {"[1 0 0], [0 0 1]": {"PBEsol": 23, "r²SCAN": 18, "RPBE": 14}, "[0 1 0]": {"PBEsol": -52, "r²SCAN": -41, "RPBE": -34}}}, "classical_rates_with_an_assumed_prefactor_of_1e13_per_s": {"at_400_°C": {"log10_of_hops_per_s": {"PBEsol": 7.8, "r²SCAN": 9.1, "RPBE": 9.4}, "factor_at_1_GPa_of_pressure": {"PBEsol": 0.74, "r²SCAN": 0.73, "RPBE": 0.7}, "range_of_the_methods_in_decades": 1.6}}}, "agreement_of_the_methods": "Each of the defect's volumes and slopes has 3 methods. Of the 7 that aren't close to zero, they differ on the sign of 1 (the volume of the saddle), and their range is a median 34% of the largest size.", "series_in_PBEsol": {"hydrostatic_pressure": {"volume_change_%": [-1.5, 0.0, 1.5], "pressure_GPa": [2.75, 0.0, -2.5], "lowest_form": {"mean_distance_from_Sn_to_its_11_nearest_Au_Å": [2.894, 2.913, 2.931], "mean_distance_from_an_empty_site_of_Au_to_its_neighbours_Å": [2.816, 2.834, 2.852]}, "saddle": {"mean_distance_from_Sn_to_its_10_nearest_Au_Å": [2.839, 2.857, 2.876], "mean_distance_from_an_empty_site_of_Au_to_its_neighbours_less_any_that_has_left_its_site_Å": [2.878, 2.895, 2.913]}, "barrier_eV": [0.741, 0.695, 0.65]}, "biaxial_strain_on_(1 1 1)_unless_another_is_named": {"strain_%": [-2.0, -1.0, 0.0, 1.0, 2.0], "stress_GPa": [-4.1, -1.83, 0.0, 1.45, 2.59], "volume_change_per_unit_strain": 0.62, "lowest_form": {"plane": ["(1 -1 -1)", "(1 -1 -1)", null, "(1 1 1)", "(1 1 1)"], "mean_distance_from_Sn_to_its_11_nearest_Au_Å": [2.901, 2.906, 2.913, 2.922, 2.933], "mean_distance_from_an_empty_site_of_Au_to_its_neighbours_Å": [2.817, 2.826, 2.834, 2.841, 2.846]}, "saddle": {"plane": ["(1 -1 -1)", "(1 -1 -1)", null, "(1 1 1)", "(1 1 1)"], "mean_distance_from_Sn_to_its_10_nearest_Au_Å": [2.841, 2.849, 2.857, 2.863, 2.872], "mean_distance_from_an_empty_site_of_Au_to_its_neighbours_less_any_that_has_left_its_site_Å": [2.882, 2.889, 2.895, 2.904, 2.912]}, "barrier_eV": [0.719, 0.704, 0.695, 0.671, 0.647]}, "uniaxial_stress_along_[1 0 0]_unless_another_is_named": {"strain_%": [-1.0, 0.0, 1.0], "stress_GPa": [-0.35, 0.0, 0.42], "volume_change_per_unit_strain": 0.07, "lowest_form": {"direction": ["[1 0 0]", null, "[0 0 1]"], "mean_distance_from_Sn_to_its_11_nearest_Au_Å": [2.913, 2.913, 2.916], "mean_distance_from_an_empty_site_of_Au_to_its_neighbours_Å": [2.833, 2.834, 2.834]}, "saddle": {"direction": ["[1 0 0]", null, "[0 1 0]"], "mean_distance_from_Sn_to_its_10_nearest_Au_Å": [2.856, 2.857, 2.858], "mean_distance_from_an_empty_site_of_Au_to_its_neighbours_less_any_that_has_left_its_site_Å": [2.893, 2.895, 2.895]}, "barrier_eV": [0.674, 0.695, 0.645]}}, "run_times": ["PBEsol relaxation and search for lower states of the perfect supercell, in the DFT code (108 atoms): 73 s on 32 vCPUs (AMD EPYC).", "PBEsol relaxation and search for lower states, in the DFT code (107 atoms): 725 s on 32 vCPUs (Intel Xeon).", "PBEsol relaxations and searches for lower states under strain of the perfect supercell, in the DFT code, 6 runs (108 atoms): 198 to 465 s each on 32 vCPUs (AMD EPYC).", "PBEsol relaxations and searches for lower states under strain, in the DFT code, 3 runs (107 atoms): 834 to 1,745 s each on 32 vCPUs (AMD EPYC, Intel Xeon).", "PBEsol saddle search, in the DFT code (107 atoms): 562 s on 32 vCPUs (AMD EPYC).", "PBEsol saddle search and search for lower states, in the DFT code (107 atoms): 1,170 s on 32 vCPUs (Intel Xeon).", "PBEsol saddle searches and searches for lower states under strain, in the DFT code, 3 runs (107 atoms): 1,007 to 3,110 s each on 32 vCPUs (AMD EPYC, Intel Xeon).", "PBEsol saddle searches and searches for lower states under strain, in the DFT code, in which at least one calculation stopped for want of memory, 2 runs (107 atoms): 818 to 2,122 s each on 32 vCPUs (AMD EPYC 9755, Intel Xeon).", "r²SCAN relaxation and search for lower states of the perfect supercell, in the DFT code (108 atoms): 88 s on 32 vCPUs (AMD EPYC).", "r²SCAN relaxation and search for lower states, in the DFT code (107 atoms): 608 s on 32 vCPUs (AMD EPYC 9755).", "r²SCAN saddle search and search for lower states, in the DFT code (107 atoms): 944 s on 32 vCPUs (AMD EPYC 9755).", "RPBE relaxation and search for lower states of the perfect supercell, in the DFT code (108 atoms): 39 s on 32 vCPUs (AMD EPYC).", "RPBE relaxation and search for lower states, in the DFT code (107 atoms): 257 s on 32 vCPUs (AMD EPYC 9755).", "RPBE saddle search and search for lower states, in the DFT code (107 atoms): 511 s on 32 vCPUs (AMD EPYC 9755)."]}